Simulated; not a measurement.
{"formula": "Rb3Pu(PO4)2", "space_group": "C2/m", "property": "magnetic ground state among collinear orders", "method": {"name": "r²SCAN+U (U = 1 eV on Pu)", "program": "dft", "known_error": "Our tests don't give its error for the magnetic order of a compound of Np or Pu, and it can choose the wrong order, or give one to a crystal that really has none."}, "notes": ["The moments are spins alone, and a site's is that within a sphere whose radius is about 0.4 of its atom's shortest bond.", "The values with spin–orbit coupling rest on a further run, with no atom moved and the spins started along c. All the others leave it out. A small change in an actinide's spin doesn't show that the coupling matters little.", "The moments on plutonium are the spins alone, without the orbital moment, which opposes the spin and is usually as large or larger. The real moments on plutonium, and their order, may be quite different, or they may vanish. With five 5f electrons plutonium's real moment is about 1 μB at most, and with six it is zero, so a larger spin here doesn't mean a larger real moment.", "With spin–orbit coupling a gap in r²SCAN+U is usually too narrow, so it needn't be nearer the real one than the gap without."], "caution": "Some of these results are doubtful; see the notes after them.", "structure": {"cell": {"a": 9.98, "b": 5.747, "c": 8.241, "beta": 91.15}, "sites": [["Rb", "2a", 0, 0, 0], ["Rb", "4i", 0.3136, 0, 0.2365], ["Pu", "2c", 0, 0, 0.5], ["P", "4i", 0.3454, 0, 0.7258], ["O", "4i", 0.22, 0, 0.6117], ["O", "4i", 0.3035, 0, 0.9018], ["O", "8j", 0.0683, 0.2806, 0.3101]], "relaxed_in": "r²SCAN+U (U = 1 eV on Pu)", "starting_structure": "a calculated one from the Alexandria database"}, "values": {"magnetic_order": "ferromagnetic", "kind_of_order_is_decided_in_this_method": false, "net_moment_μB_per_formula_unit": 5.0, "magnetisation_T": 0.25, "site_moments_μB": {"Pu": 4.44}, "with_spin_orbit": {"sizes_of_spin_moments_μB": {"Pu": 4.29}, "net_spin_moment_μB_per_formula_unit": 4.86}, "without_it_on_the_same_k_points": {"sizes_of_spin_moments_μB": {"Pu": 4.44}, "net_spin_moment_μB_per_formula_unit": 5.0}, "list_of_orders": [{"order": "spins opposed in none of the Pu–Pu pairs at 5.75 Å and all at 8.24 Å", "energy_meV_per_magnetic_atom": 0.0}, {"order": "parallel spins", "energy_meV_per_magnetic_atom": 0}, {"order": "spins opposed in 2/3 of the Pu–Pu pairs at 5.75 Å and none at 8.24 Å", "energy_meV_per_magnetic_atom": 0.1}, {"order": "spins opposed in 2/3 of the Pu–Pu pairs at 5.75 Å and all at 8.24 Å", "energy_meV_per_magnetic_atom": 0.2}]}, "ground_state": {"method": "r²SCAN+U", "program": "dft", "energy_above_hull_meV_per_atom": 0}, "notes_on_the_results": {"notes": ["By their coarse meshes of k-points, the list's energies can be several meV off.", "The lowest orders that were compared lie within 1 meV per magnetic atom of each other, so in this method the crystal would order only below about 10 K, if at all, unless other pairs of spins couple more strongly.", "The crystal's relaxation moved far from the starting structure.", "The crystal's relaxation began in space group P-3m1 with 14 atoms in the primitive cell, and didn't keep that symmetry.", "The magnetic order is undecided, since the lowest states are too close to rank with confidence. One of them has opposed spins and no net moment, and the values are for another.", "This is the lowest state found from six collinear starts. The list's distances and energies, per Pu, are from rougher runs with fewer k-points, on the structure relaxed from parallel spins. With the full k-points, and relaxed only where that promised a gain, the best other state lies within 0.1 meV per Pu of it. In the rougher runs, an opposed order at +0.1 meV per Pu has a gap in r²SCAN+U that is 0.05 eV wider than parallel spins'.", "The electrons with a U may settle in several states, and this is the lowest that a search found in this cell. The orbitals with a U have less symmetry than the starting structure, and the atoms were free to follow. An order of f orbitals can distort a crystal far more here than it really does."]}}